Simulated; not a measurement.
{"material": "amorphous Y₆₆Ti₂₃Si₁₁ oxide", "family": "amorphous high-κ oxides", "design": {"base": "Y", "second": "Ti", "second_percent": 23, "third": "Si", "third_percent": 11, "fourth": null, "fourth_percent": 0, "nitrogen": 0}, "nominal_atomic_percent": {"O": 62.55, "Si": 4.12, "Ti": 8.61, "Y": 24.72}, "method": "One cell of this glass, which learned potentials quenched from the melt and DFT then relaxed. One cell's values scatter about the glass's. Springs kept the hot anions from pairing. So fast a quench leaves more disorder than a real glass has, and the composition may really crystallise or unmix. VASP then calculated the cells in r²SCAN+rVV10 at one k-point, without spin. A cell counts as relaxed if no force is over 0.15 eV/Å. A learned potential proposes how the ions follow a strain or a field, and directions in which it slides are pinned. That can leave one cell's modulus a fifth too high. The moduli are Voigt's averages, an upper bound. Neighbours are counted within 1.32 times the cation's usual distance to its three nearest anions, and their means are over the cations. The mean bond length averages each kind of bond's median. The formation energy is from the elements' crystals and molecules, whose runs had their own cutoff and k-meshes, with no correction. The electrons' responses are plain r²SCAN's. The spectrum is of independent electrons on a finer mesh, with the empty bands raised by HSE06's shift. Tauc's line is fitted where α is 30,000 to 200,000 per cm, and no gap is given where it ends well below the cells' lowest transitions. The index is at 633 nm, from ε∞ in a finite field, with that spectrum's dispersion.", "check_against_measurements": {"summary": "Against measurements on dense films and bulk glasses of oxides and oxynitrides, this method's mean error, and its root-mean-square error in a change, were: density 1% low and 5% (45 cases); Young's modulus 18% low and 21% (29 cases); index 1% high and 3% (34 cases); dielectric constant κ 3% low and 37% (76 cases); Tauc gap 13% low and 23% (31 cases, and 1 with no value). Over amorphous materials of all sorts, they were 1% high and 2% for 50 bond lengths, and 1% high and 13% for 53 coordination numbers. No formation energy or thermal conductivity was compared.", "properties": {"density": {"bar": "met", "least_change_taken_as_resolved": "12%"}, "Young's modulus": {"bar": "missed, with an error in a change of 21% (23% among films), against a bar of 11% and 64% for predicting no change", "least_change_taken_as_resolved": "26%"}, "refractive index": {"bar": "missed, with an error in a change of 4.1% among films, against a bar of 3.5% and 19% for predicting no change", "least_change_taken_as_resolved": "7%"}, "dielectric constant κ": {"bar": "missed, with an error in a change of 37% (45% among films), against a bar of 15% and 90% for predicting no change", "least_change_taken_as_resolved": "57%"}, "Tauc gap": {"bar": "missed, with an error in a change of 23%, against a bar of 9% and 39% for predicting no change", "least_change_taken_as_resolved": "26%"}, "mean bond length": {"bar": "missed, with an error in a change of 2.7% among films, against a bar of 2% and 22% for predicting no change", "least_change_taken_as_resolved": "4%"}, "mean coordination number": {"bar": "missed, with an error in a change of 13% (15% among films), against a bar of 10% and 69% for predicting no change", "least_change_taken_as_resolved": "17%"}}}, "atoms_in_the_cell": {"O": 62, "Si": 4, "Ti": 9, "Y": 24}, "density_g_per_cm3": 4.525, "youngs_modulus_gpa": 103.81, "mean_coordination": 5.946, "mean_bond_length_angstrom": 2.167, "formation_energy_ev_per_atom": -3.634, "static_dielectric_constant": 17.087, "refractive_index": 1.998, "tauc_gap_ev": 4.505, "bulk_modulus_gpa": 93.793, "shear_modulus_gpa": 39.455, "electronic_dielectric_constant": 3.856, "hse06_gap_between_levels_at_gamma_ev": 4.402, "failures": [], "structure_from_the_learned_potential": {"cubic_cell_side_angstrom": 11.059, "positions_angstrom": {"O": [[3.0, 7.389, 9.538], [5.751, 1.672, 0.837], [2.04, 1.953, 7.953], [2.411, 6.647, 1.797], [1.489, 5.126, 5.203], [10.043, 4.982, 8.784], [9.636, 8.386, 4.084], [9.355, 7.033, 6.954], [7.925, 7.874, 2.239], [0.174, 9.078, 10.185], [5.095, 9.297, 3.419], [10.313, 3.758, 4.459], [0.805, 6.471, 10.605], [4.665, 3.557, 5.209], [10.749, 3.629, 0.466], [4.445, 1.787, 9.009], [1.005, 8.871, 2.645], [8.706, 5.019, 1.625], [6.194, 7.586, 5.003], [5.965, 5.518, 2.547], [9.518, 10.318, 2.109], [6.883, 5.451, 6.848], [3.944, 8.717, 5.839], [8.359, 5.773, 4.528], [4.263, 1.333, 3.278], [0.733, 0.578, 2.273], [7.238, 0.83, 8.848], [8.432, 2.717, 6.392], [3.89, 4.64, 1.183], [8.667, 7.816, 10.864], [10.735, 6.047, 2.868], [3.45, 10.079, 8.566], [6.989, 10.175, 1.199], [9.654, 2.398, 9.349], [5.004, 1.219, 6.24], [8.931, 10.71, 10.607], [7.472, 3.579, 8.586], [8.135, 2.054, 0.269], [0.478, 0.767, 10.003], [6.92, 0.614, 4.018], [10.528, 0.018, 4.784], [6.899, 3.147, 4.075], [7.9, 9.564, 5.934], [3.946, 6.865, 3.893], [5.486, 10.724, 10.357], [9.307, 2.5, 2.511], [9.813, 0.655, 7.484], [1.054, 6.843, 8.009], [2.226, 4.719, 9.428], [1.056, 8.385, 5.505], [5.055, 7.344, 0.743], [6.558, 4.329, 0.103], [0.143, 3.387, 6.73], [0.729, 10.123, 7.619], [2.679, 2.366, 0.404], [7.251, 6.097, 9.315], [1.604, 2.359, 4.873], [5.009, 4.514, 8.551], [3.2, 9.962, 0.495], [1.096, 3.852, 2.597], [9.332, 9.174, 8.353], [5.936, 8.824, 8.359]], "Si": [[4.721, 8.179, 4.561], [6.573, 4.919, 8.377], [1.822, 6.306, 9.307], [0.744, 3.726, 5.196]], "Ti": [[8.557, 9.327, 0.798], [11.001, 10.229, 3.16], [9.115, 6.827, 3.296], [5.454, 1.9, 4.593], [4.298, 6.23, 1.984], [10.276, 4.119, 2.417], [10.522, 10.342, 9.077], [7.066, 0.588, 10.749], [8.527, 1.881, 8.032]], "Y": [[1.642, 8.404, 0.623], [4.647, 8.711, 10.034], [10.201, 1.297, 0.629], [5.42, 10.947, 7.964], [10.094, 9.099, 6.19], [4.885, 10.814, 1.735], [8.731, 4.11, 10.348], [9.289, 4.892, 6.519], [2.688, 0.63, 9.882], [0.526, 3.281, 8.925], [7.107, 3.213, 1.892], [1.745, 4.74, 0.731], [7.373, 9.475, 3.897], [0.703, 1.003, 6.505], [2.278, 2.053, 2.655], [6.119, 5.204, 4.708], [3.913, 2.961, 7.239], [10.041, 7.205, 9.138], [1.505, 6.952, 3.974], [7.249, 7.818, 7.064], [4.692, 3.299, 10.603], [8.769, 1.754, 4.523], [7.072, 6.417, 0.653], [2.326, 8.597, 7.285]]}}, "structure_relaxed_by_dft": {"cubic_cell_side_angstrom": 11.042, "positions_angstrom": {"O": [[2.967, 7.378, 9.584], [5.726, 1.671, 0.815], [2.039, 1.934, 7.949], [2.402, 6.632, 1.787], [1.484, 5.138, 5.18], [10.017, 4.966, 8.763], [9.624, 8.38, 4.074], [9.345, 7.035, 6.938], [7.917, 7.867, 2.229], [0.166, 9.066, 10.172], [5.096, 9.293, 3.407], [10.299, 3.753, 4.456], [0.767, 6.45, 10.589], [4.659, 3.55, 5.197], [10.727, 3.607, 0.46], [4.442, 1.768, 8.992], [1.001, 8.85, 2.625], [8.685, 4.988, 1.614], [6.193, 7.572, 4.987], [5.959, 5.508, 2.545], [9.521, 10.309, 2.099], [6.888, 5.436, 6.836], [3.954, 8.73, 5.835], [8.359, 5.763, 4.52], [4.277, 1.335, 3.264], [0.748, 0.585, 2.28], [7.232, 0.817, 8.842], [8.423, 2.737, 6.385], [3.875, 4.605, 1.218], [8.658, 7.801, 10.849], [10.715, 6.043, 2.841], [3.448, 10.05, 8.56], [7.001, 10.178, 1.22], [9.623, 2.387, 9.334], [5.034, 1.217, 6.235], [8.917, 10.69, 10.587], [7.425, 3.55, 8.596], [8.119, 2.049, 0.282], [0.464, 0.776, 9.983], [6.925, 0.624, 3.994], [10.505, 0.03, 4.774], [6.901, 3.146, 4.082], [7.877, 9.56, 5.922], [3.93, 6.872, 3.886], [5.491, 10.687, 10.355], [9.292, 2.484, 2.513], [9.8, 0.661, 7.463], [1.053, 6.837, 7.991], [2.216, 4.705, 9.421], [1.062, 8.412, 5.479], [5.041, 7.322, 0.744], [6.532, 4.322, 0.104], [0.16, 3.388, 6.726], [0.722, 10.111, 7.609], [2.653, 2.366, 0.389], [7.229, 6.088, 9.305], [1.621, 2.36, 4.869], [4.985, 4.516, 8.521], [3.192, 9.953, 0.485], [1.084, 3.839, 2.597], [9.304, 9.165, 8.34], [5.925, 8.802, 8.343]], "Si": [[4.721, 8.177, 4.551], [6.557, 4.907, 8.363], [1.801, 6.29, 9.3], [0.752, 3.726, 5.19]], "Ti": [[8.557, 9.313, 0.793], [11.0, 10.217, 3.158], [9.103, 6.821, 3.289], [5.462, 1.897, 4.587], [4.284, 6.21, 1.99], [10.246, 4.105, 2.413], [10.499, 10.334, 9.06], [7.058, 0.587, 10.732], [8.505, 1.88, 8.014]], "Y": [[1.648, 8.381, 0.6], [4.642, 8.683, 10.016], [10.185, 1.289, 0.648], [5.413, 10.918, 7.953], [10.074, 9.094, 6.181], [4.879, 10.797, 1.717], [8.712, 4.095, 10.338], [9.298, 4.886, 6.506], [2.681, 0.622, 9.871], [0.527, 3.247, 8.934], [7.074, 3.195, 1.894], [1.727, 4.729, 0.738], [7.37, 9.464, 3.873], [0.707, 1.001, 6.485], [2.297, 2.067, 2.652], [6.121, 5.19, 4.703], [3.908, 2.946, 7.222], [10.015, 7.189, 9.122], [1.5, 6.96, 3.95], [7.235, 7.802, 7.05], [4.674, 3.3, 10.575], [8.769, 1.752, 4.524], [7.056, 6.407, 0.657], [2.323, 8.591, 7.265]]}}, "run_times": ["melt and quench on the learned potential PET-MAD-S 1.6 (with VASP's single points, to correct its pressure), 6 runs (96 to 99 atoms): 4,141 to 8,368 s each on 4 vCPUs (AMD EPYC, Intel Xeon).", "r²SCAN+rVV10 relaxation in VASP, 6 runs (96 to 99 atoms): 220 to 1,738 s each on 16 vCPUs (AMD EPYC, Intel Xeon).", "r²SCAN response to a field in VASP, 4 runs (96 to 99 atoms): 1,074 to 2,203 s each on 16 vCPUs (AMD EPYC).", "r²SCAN+rVV10 force constants in VASP, 4 runs (96 to 99 atoms): 325 to 1,198 s each on 16 vCPUs (AMD EPYC).", "r²SCAN+rVV10 elastic constants in VASP, 6 runs (96 to 99 atoms): 727 to 1,375 s each on 16 vCPUs (AMD EPYC, Intel Xeon).", "HSE06 levels in VASP, 4 runs (96 to 99 atoms): 217 to 268 s each on 16 vCPUs (AMD EPYC, Intel Xeon).", "r²SCAN optical spectrum in VASP, 4 runs (96 to 99 atoms): 379 to 1,128 s each on 16 vCPUs (AMD EPYC, Intel Xeon)."]}